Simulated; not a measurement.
{"formula": "Ca2IrInN", "space_group": "P4/mmm", "property": "plasma frequency and Fermi velocity", "method": {"name": "r²SCAN", "program": "The DFT code and BoltzTraP2 26.3.1", "known_error": "In our tests on 28 metals, its plasma frequencies missed the measured ones by 13% in the median and were mostly too high, most of all in the magnets Fe and FeSn, at 1.7 and 2.6 times the measured."}, "notes": ["BoltzTraP2 interpolated the bands from 476 irreducible k-points. The sums over the Fermi surface are at 300 K, without spin–orbit coupling. The plasma frequency is Drude's, unscreened. All electrons are taken to have one mean free path λ, which isn't calculated. Correlations that make electrons heavier are left out."], "structure": {"cell": {"a": 5.121, "c": 3.8}, "sites": [["Ca", "2e", 0, 0.5, 0.5], ["Ir", "1a", 0, 0, 0], ["In", "1c", 0.5, 0.5, 0], ["N", "1b", 0, 0, 0.5]], "relaxed_in": "r²SCAN", "starting_structure": "a calculated one from the Alexandria database"}, "values": {"plasma_frequency_eV": 5.45, "rms_fermi_velocity_1e5_m_per_s": 6.69, "resistivity_times_mean_free_path_1e-16_ohm_m2": 11.9, "lowest_plasma_frequency_eV": 5.28, "highest_plasma_frequency_eV": 5.78, "resistivity_times_mean_free_path_along_best_axis_1e-16_ohm_m2": 9.25, "resistivity_times_mean_free_path_along_worst_axis_1e-16_ohm_m2": 13.8}, "ground_state": {"method": "r²SCAN", "program": "dft", "energy_above_hull_meV_per_atom": 83, "magnetic_order": "none"}, "notes_on_the_results": {"notes": ["The plasma frequency is 5.28 eV in the ab plane and 5.78 along c, with a root mean square of 5.45. On their own k-mesh, these sums have 0.51 states per eV and atom at the Fermi level.", "The resistivity times λ is 13.8 × 10⁻¹⁶ Ω m² in the ab plane and 9.25 along c, with a harmonic mean of 11.9."]}, "run_times": {"this_property": ["r²SCAN single point with band energies, 4 runs (5 atoms, 432 k-points): from 13 s (bands at 90 k-points) to 18 s (bands at 320 k-points) on 4 vCPUs (AMD EPYC), summing to 64 s.", "r²SCAN single point with band energies (5 atoms, 432 k-points, bands at 476 k-points): 8 s on 16 vCPUs (AMD EPYC).", "BoltzTraP2, band interpolation and Boltzmann transport, 3 runs (5 atoms, 4 bands): from 8 s (476 irreducible k-points) to 10 s (195 irreducible k-points) on 4 vCPUs (Intel Xeon), summing to 27 s.", "Together these used 8.2 vCPU-minutes."]}}